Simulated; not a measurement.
{"formula": "BaGe2", "space_group": "Pnma", "property": "point defect", "of": {"defect": "Al on Ge's site", "site": ["Ge", "4c", 0.422, 0.25, 0.5908]}, "method": {"name": "HSE06 supercell at one k-point, with the atoms held where r²SCAN left them after a search in PBEsol, and corrected for its size", "program": "VASP 6.6.1, with our DFT code for the band gap and the permittivities, and pydefect 0.10.1 for the correction", "known_error": "Only two deep acceptors' levels were checked, which were 0.06 and 0.13 eV deeper than measured."}, "notes": ["Charges from +1 to −1 were calculated, in a supercell of 48 atoms whose images lie 11.5 Å apart. There, at one mean-value k-point, away from Γ, VASP relaxed twelve defect structures with PBEsol, and then, with r²SCAN, the best at each charge that the defect held. A relaxation stops, often at its first step in the second functional, once it is predicted to gain under 4 meV more in the first or 8 meV in the second, and that gain is counted. One that runs out of steps may have up to 50 meV left. The size correction (after Kumagai and Oba) uses a static permittivity of 18.2 to 19.6 by axis. Of three sites it is on the one that is lowest at a charge of −1, by 0.06 and 0.16 eV in PBEsol. Its other charges were started only there, and on another site its levels may differ.", "Only the nearest neighbours are listed, so longer bonds may be left out."], "caution": "Some of these results are doubtful; see the notes after them.", "values": {"host_band_gap_eV": 0.99, "stable_charges": [0, -1], "transition_levels": [{"charges": "0/-1", "above_valence_band_eV": null, "below_conduction_band_eV": null}]}, "structure": {"cell": {"a": 9.181, "b": 6.844, "c": 11.704}, "sites": [["Ba", "4c", 0.0137, 0.25, 0.1918], ["Ba", "4c", 0.3457, 0.25, 0.9057], ["Ge", "4c", 0.1955, 0.25, 0.4608], ["Ge", "4c", 0.422, 0.25, 0.5908], ["Ge", "8d", 0.1933, 0.0647, 0.6482]], "relaxed_in": "r²SCAN", "starting_structure": "a calculated one from the Materials Project"}, "ground_state": {"method": "r²SCAN", "program": "our DFT code", "energy_above_hull_meV_per_atom": 0, "magnetic_order": "none"}, "notes_on_the_results": {"notes": ["VASP then ran HSE06 on two of the defect's structures and on the perfect cell, with the atoms held. Those are the states that were stable in r²SCAN or might become so, and the hybrid hasn't tested any other charge. The valence-band top is the perfect cell's highest level, moved by r²SCAN's step from its k-point to the true top, and the gap of 1.0 eV is HSE06's by our DFT code.", "A carrier is widely spread in the hybrid. In so small a cell its exchange with itself and the size correction then make its level too deep, so that isn't settled. In our tests such acceptors came out 0.15 to 0.35 eV deeper than measured.", "As the Fermi level rises through the gap, the defect's charge goes from 0 to −1. (0/−1) isn't settled, and came out 0.33 eV above the valence-band top and 0.66 eV below the conduction-band bottom. No positive state was found to be stable in the gap.", "Counting from the valence-band top, the study from r²SCAN's energies, in the same gap, has (0/−1) at 0.22 eV.", "At a charge of −1, it has 3 Ge at 2.60 to 2.64 Å, where Ge had 3 Ge at 2.54 to 2.58 Å. At a charge of 0, with one unpaired electron, it has 3 Ge at 2.61 to 2.70 Å, where Ge had 3 Ge at 2.54 to 2.58 Å.", "At a charge of 0 a carrier has a wide orbital, which in so small a cell gains up to 0.09 eV too much by exchange with itself, so it may be bound that much less.", "The remaining notes are on the crystal's structure and ground state.", "At its size, the gap in r²SCAN is typically 20 to 40% too narrow, by our tests, and can be under half the real one."]}, "run_times": {"this_property": ["Our DFT code, r²SCAN single point (24 atoms, 18 k-points): 90 s on 4 vCPUs (AMD EPYC 7R43).", "Our DFT code, HSE06 single point with band energies (24 atoms, 18 k-points, bands at 3 k-points): 4.5 min on 32 vCPUs (AMD EPYC).", "Our DFT code, r²SCAN single point with band energies (24 atoms, 32 k-points, bands at 4 k-points): 45 s on 4 vCPUs (Intel Xeon 6975P-C).", "Our DFT code, r²SCAN DFPT Γ-point phonons, permittivity and Born charges with their ground state (24 atoms, 36 k-points, further k-points of its own for the field's response): 10 min on 16 vCPUs (AMD EPYC).", "pydefect, finite-size charge corrections, 13 runs: 2 to 3 s each on 4 vCPUs (AMD EPYC), summing to 27 s.", "Its runs, timed or not, include those on the perfect crystal, and the semilocal search for the defect's structures."]}}